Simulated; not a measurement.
{"fragment": "cyclo[CH(SiCl2)CHCHCHCH]", "formula": "SiC5H5Cl2", "face": "Mo₃Si(110)", "about": "Part of a network of reactions for the thermal atomic layer deposition of Mo3Si on itself. The slab was cut from the crystal at rev-vdW-DF2's lattice (a = 4.891 Å), and is 6.7 Å thick, with its lowest 44% of atoms held and Si outermost. In rev-vdW-DF2 it had the lowest surface energy of 15 endings of 5 low-index faces that aren't polar, each in its smallest cell, at chemical potentials midway between those of the film's equilibria with its two neighbouring solids. In rev-vdW-DF2's tests of this slab with Cl, CO and an adatom, a finer k-mesh than the energies' moved an energy of adsorption by up to 0.008 eV (0.5%), a wider cell (where the site was the same) by 0.005 eV (0.3%), and more held layers by 0.05 eV (3.1%), where the percentages are of those energies' mean size.", "method": "Plane-wave PAW DFT. rev-vdW-DF2 made the structures and vibrations, from starts that learned potentials proposed, and r²SCAN+rVV10, optB88-vdW and RPBE are single points on those structures. optB88-vdW is close kin to rev-vdW-DF2, so their agreement shows little, and RPBE has no dispersion, so it binds large fragments too weakly. A star marks what is adsorbed. Each fragment is alone in its cell on a clean face, where a film that grows is crowded and rough. Energies are electronic, with no zero-point energy unless they say so. The slab is Mo48Si24, with its lowest 32 atoms held, in a cell of 1.35 nm² by 25 Å, with a dipole correction. Its k-mesh is 2×2 shifted for structures and 3×3 shifted for energies, which are extrapolated from a Gaussian smearing of 0.2 eV. Each energy had a search for lower electronic states. rev-vdW-DF2's also tested for a magnet, and the other methods have spin only where it found one. Free molecules and solids were relaxed in rev-vdW-DF2 too, in cells and meshes of their own, and each method has one cutoff for them and the slab. Atoms count as bonded within 1.22 times the sum of their covalent radii plus 0.1 Å, and hollows of different stacking aren't told apart. Wavenumbers are with the slab held still, so by the reduced mass the stretch of a bond to one of its atoms is too low, by up to about half where that atom is much the lighter.", "search": "The learned potential PET-MAD relaxed 112 starts, which were made by docking it at random sites. It then tried 96 changes to the lowest. Another learned potential relaxed 144 more starts. DFT relaxed 5 of the proposed structures.", "known_errors": ["Against 9 binding energies of H, O and small molecules on Ru, Rh and Ir, derived from measurements, the mean absolute error was 0.33 eV (29% of the mean size) in rev-vdW-DF2, 0.49 (43%) in r²SCAN+rVV10, 0.33 (29%) in optB88-vdW and 0.29 (25%) in RPBE. In rev-vdW-DF2, all of them were too strong. RPBE's error is mostly that of NH₃ and two alkanes, which it binds too weakly or not at all. In rev-vdW-DF2, 7 differences between them of over 0.2 eV (0.61 on average) were 25% off, and 100% had the right sign. So rev-vdW-DF2 missed our pass mark (0.2 eV and 25%, with differences under 50% off and 85% right in sign). Trends between faces are barely tested. No measured case had a halogen, a precursor or a large ligand, or was on Mo or a compound.", "A random 75 early fragments were searched again, about three times as hard and from another seed. In rev-vdW-DF2 that found a state over 0.1 eV lower (3% of a mean formation energy) in 6 of them, by at most 0.8 eV. The larger ones among them had had about 50 to 65 starts on PET-MAD, where later ones have 112."], "first_starts_that_became_something_else_on_PET-MAD": {"cyclo[CH(SiCl)CHCHCHCH]* + Cl*": 6, "(Cp)* + SiCl2*": 3, "[Cl][Si]1([Cl])[CH]2[CH][CH][CH][CH]21*": 2, "cyclo[CCHCH(SiCl2)CHCH]* + H*": 2, "others": 2}, "formation_energy_eV": {"reaction": "2 HCl(g) + SiH4(g) + 5 CH4(g) → cyclo[CH(SiCl2)CHCHCHCH]* + 10.5 H2(g)", "rev-vdW-DF2": 2.13, "r²SCAN+rVV10": 2.82, "optB88-vdW": 2.14, "RPBE": 4.74, "range": "2.61 eV, 88% of their mean size (0.69 eV without RPBE)", "signs": "agree"}, "in_rev-vdW-DF2": {"bonded": "Si to 1 Mo; C to 1 Mo (×2); C to 1 Mo and 1 Si; C to 1 Si", "bonds_to_the_slab_Å": {"Si2–Mo(s)": [2.53], "C6–Mo(s)": [2.21], "C8–Si(s)": [2.12], "C8–Mo(s)": [2.49], "C10–Mo(s)": [2.2], "C12–Si(s)": [1.97]}, "own_bonds_Å": {"Cl1–Si2": 2.12, "Si2–Cl3": 2.12, "Si2–C4": 1.91, "C4–C6": 1.52, "C6–C8": 1.49, "C8–C10": 1.52, "C4–C12": 1.55, "C10–C12": 1.53}, "bader_charge_e": -1.61, "bader_charges_e": {"Cl1": -0.75, "Si2": 1.81, "Cl3": -0.76, "C4": -0.59, "C6": -0.23, "C8": -0.47, "C10": -0.24, "C12": -0.57}, "work_function_eV": {"clean": 4.7, "with_it": 4.91}, "d_band_centre_of_the_bonded_atoms_when_clean_eV": -0.28, "largest_move_of_a_slab_atom_Å": 0.23, "poses_and_their_eV_above_it_on_the_structures_mesh": [["Si to 1 Mo; C to 1 Mo (×2); C to 1 Mo and 1 Si; C to 1 Si", 0.0], ["Si to 1 Mo; Cl to 1 Mo; C to 1 Mo and 1 Si; C to 1 Mo", 0.36], ["Cl to 1 Mo; Si to 1 Mo", 0.56], ["Si to 1 Mo; Cl to 1 Mo", 0.56]], "structure_Å": "Cl1 0.00 0.00 3.10; Si2 1.75 0.41 1.97; Cl3 2.60 2.09 2.95; C4 2.92 -1.03 2.44; H5 3.00 -1.14 3.54; C6 2.49 -2.33 1.79; H7 1.63 -2.85 2.24; C8 3.71 -3.14 1.57; H9 3.75 -4.05 2.19; C10 4.92 -2.22 1.63; H11 5.68 -2.52 2.36; C12 4.32 -0.83 1.81; H13 4.98 -0.12 2.34; Mo(s) 1.54 0.66 -0.54; Mo(s) 2.34 -2.51 -0.41; Si(s) 4.02 -4.44 -0.07; Mo(s) 5.57 -2.15 -0.47; Si(s) 3.92 -0.06 0.04"}, "run_times": ["a search for a fragment's poses with the learned potential PET-MAD (85 atoms): 1,012 s on 16 vCPUs (Intel Xeon).", "relaxations with a learned potential, and not DFT (85 atoms): 26 s on one shared H100.", "rev-vdW-DF2 relaxation of a slab, 6 runs (72 to 85 atoms): 31 to 913 s each on 16 vCPUs (AMD EPYC, Intel Xeon).", "rev-vdW-DF2 single point on a slab, with a search for lower electronic states, 3 runs (72 to 85 atoms): 15 to 589 s each on 16 vCPUs (AMD EPYC).", "r²SCAN+rVV10 single point on a slab, with a search for lower electronic states, 2 runs (72 to 85 atoms): 108 to 203 s each on 16 vCPUs (AMD EPYC, Intel Xeon).", "optB88-vdW single point on a slab, with a search for lower electronic states, 2 runs (72 to 85 atoms): 43 to 98 s each on 16 vCPUs (AMD EPYC, Intel Xeon).", "RPBE single point on a slab, with a search for lower electronic states, 2 runs (72 to 85 atoms): 35 to 39 s each on 16 vCPUs (AMD EPYC).", "rev-vdW-DF2 force constants of an adsorbate by finite differences in the DFT code, 3 runs (85 atoms): 410 to 707 s each on 16 vCPUs (AMD EPYC, Intel Xeon)."]}